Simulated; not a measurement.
{"formula": "Zn2P4O12·8H2O", "space_group": "P-1", "property": "band gap under pressure", "method": {"name": "r²SCAN, from cells of slightly less and more volume with the shape and atoms relaxed, at 0 K", "program": "dft", "known_error": "In our tests of r²SCAN on nine mostly stiff crystals without moments, the gap's dE/d ln V was on average 1.0 eV from the measured one and its dE/dP 7 meV per GPa, though a soft crystal's error per GPa can be many times that."}, "notes": ["The remaining notes are on the crystal's structure and ground state.", "A real form can lie above another if it is made at high pressure or temperature. DFT can also misrank two forms, as r²SCAN puts rutile above anatase, and hcp Co above bcc.", "The gap in r²SCAN is typically 20 to 30% too narrow, by our tests."], "caution": "The crystal's structure or ground state is in some doubt; see the notes after the results.", "structure": {"cell": {"a": 7.066, "b": 7.121, "c": 8.619, "alpha": 101.37, "beta": 106.19, "gamma": 96.43}, "sites": [["Zn", "1a", 0, 0, 0], ["Zn", "1g", 0, 0.5, 0.5], ["H", "2i", 0.0228, 0.3553, 0.7778], ["H", "2i", 0.1685, 0.5441, 0.2601], ["H", "2i", 0.1997, 0.7724, 0.8679], ["H", "2i", 0.2527, 0.324, 1.0216], ["H", "2i", 0.2702, 0.1704, 0.8721], ["H", "2i", 0.3323, 0.8755, 0.0542], ["H", "2i", 0.4214, 0.652, 0.1802], ["H", "2i", 0.4868, 0.4789, 0.712], ["P", "2i", 0.2703, 0.1749, 0.4157], ["P", "2i", 0.34, 0.9054, 0.6302], ["O", "2i", 0.0452, 0.5605, 0.2872], ["O", "2i", 0.1679, 0.1314, 0.2351], ["O", "2i", 0.1729, 0.2227, 0.9225], ["O", "2i", 0.1975, 0.8133, 0.9826], ["O", "2i", 0.2027, 0.7487, 0.6566], ["O", "2i", 0.2429, 0.3515, 0.5275], ["O", "2i", 0.2143, 0.9851, 0.4796], ["O", "2i", 0.395, 0.5221, 0.1972], ["O", "2i", 0.4461, 0.0705, 0.7771], ["O", "2i", 0.5082, 0.1949, 0.4521]], "relaxed_in": "r²SCAN", "starting_structure": "a measured one from the Crystallography Open Database"}, "values": {"gap_slope_with_pressure_meV_per_GPa": 32.9, "gap_slope_with_log_volume_eV": -1.21, "least_direct_gap_slope_with_log_volume_eV": -1.21, "hydrostatic_bulk_modulus_GPa": 36.7}, "ground_state": {"method": "r²SCAN", "program": "dft", "energy_above_hull_meV_per_atom": 22, "band_gap_eV": 5.58, "magnetic_order": "none"}, "notes_on_the_results": {"notes": ["With 2% less and more volume (steps of 0.02 in ln V), and the shape and atoms relaxed, the pressure changes by +0.76 and −0.71 GPa, which is a bulk modulus of 36.7 GPa. Each 1% of volume changes a by 0.27%, b by 0.25% and c by 0.55%, and the angles too.", "The r²SCAN gap changes by +24 meV when squeezed and by −24 meV when stretched, so dE/d ln V is −1.21 eV and dE/dP is 32.9 meV per GPa.", "The least direct gap changes by +25 meV when squeezed and by −23 meV when stretched, so its dE/d ln V is −1.21 eV and its dE/dP is 32.9 meV per GPa.", "The remaining notes are on the crystal's structure and ground state.", "The crystal lies 22 meV per atom above another structure of this formula, one from the Materials Project in space group P2_1/c."]}, "run_times": {"this_property": ["r²SCAN relaxation in a fixed cell, 11 runs (42 atoms, 120 k-points): from 32 s (6 steps) to 3.2 min (9 steps) on 16 vCPUs, summing to 15 min.", "r²SCAN single point with band energies, 3 runs (42 atoms, 36 k-points, bands at 53 k-points): 12 to 17 s each on 16 vCPUs, summing to 42 s.", "Together these used 4.2 vCPU-hours."]}}